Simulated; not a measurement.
{"formula": "SrLaSbTe", "space_group": "R3m", "property": "point defect", "of": {"defect": "Sr vacancy"}, "method": {"name": "HSE06 supercell at one k-point, with the atoms held where r²SCAN+rVV10 left them after a search in PBEsol, and corrected for its size", "program": "VASP 6.6.1, with our DFT code for the band gap and the permittivities, and pydefect 0.10.1 for the correction"}, "notes": ["Charges from +4 to −2 were calculated, in a supercell of 48 atoms whose images lie 12.4 Å apart. There, at one mean-value k-point, away from Γ, VASP relaxed 42 defect structures with PBEsol, and then, with r²SCAN+rVV10, the best at each charge that the defect held. A relaxation stops, often at its first step in the second functional, once it is predicted to gain under 4 meV more in the first or 8 meV in the second, and that gain is counted. One that runs out of steps may have up to 50 meV left. The size correction (after Kumagai and Oba) uses a static permittivity of 14.7 to 19.0 by axis.", "Only the nearest neighbours are listed, so longer bonds may be left out.", "The remaining notes are on the crystal's structure and ground state.", "Without spin–orbit coupling, a narrow gap in r²SCAN+rVV10 of a compound of Sb, Te, Hg or Tl can be too wide as well as too narrow.", "With spin–orbit coupling a gap in r²SCAN+rVV10 is usually too narrow, so it needn't be nearer the real one than the gap without."], "caution": "Some of these results are doubtful; see the notes after them.", "structure": {"cell": {"a": 4.674, "c": 22.954}, "sites": [["Sr", "3a", 0, 0, 0], ["La", "3a", 0, 0, 0.4928], ["Sb", "3a", 0, 0, 0.7514], ["Te", "3a", 0, 0, 0.2448]], "relaxed_in": "r²SCAN+rVV10", "starting_structure": "a calculated one from the Alexandria database"}, "values": {"host_band_gap_eV": 0.91, "stable_charges": [2, -2], "transition_levels": [{"charges": "+2/-2", "above_valence_band_eV": 0.4, "below_conduction_band_eV": 0.51}]}, "ground_state": {"method": "r²SCAN+rVV10", "program": "our DFT code", "energy_above_hull_meV_per_atom": 66, "magnetic_order": "none"}, "notes_on_the_results": {"notes": ["VASP then ran HSE06 on five of the defect's structures and on the perfect cell, with the atoms held. Those are the states that were stable in r²SCAN or might become so, and the hybrid hasn't tested any other charge. The valence-band top is the perfect cell's highest level, moved by r²SCAN's step from its k-point to the true top, and the gap of 0.9 eV is HSE06's by our DFT code. These values leave out spin–orbit coupling, which narrows the ground state's gap by 0.20 eV.", "As the Fermi level rises through the gap, the defect's charge goes from +2 to −2. (+2/−2) lies 0.40 eV above the valence-band top and 0.51 eV below the conduction-band bottom. It takes more than one electron at once (negative U), and there the charge +1 lies 0.42 eV higher, 0 lies 0.48 eV higher and −1 lies 0.30 eV higher by a hydrogen-like estimate.", "Counting from the valence-band top, the study from r²SCAN+rVV10's energies, in the same gap, has (+2/−2) at 0.31 eV.", "At a charge of −2, its 3 nearest Sb (at first 3.33 Å away) move by under 0.05 Å on average, and its 3 nearest Te (at first 3.38 Å away) move about 0.05 Å outwards. At a charge of +2, one Sb atom nearby moves 2.5 Å towards the site, and then has 2 Sb at 2.87 Å.", "At a charge of 0 or above, the vacancy's holes can bond the anions around it in many ways. So further starting structures brought those anions together, or moved one towards the empty site. The most promising new structures, if any, were also relaxed in r²SCAN+rVV10, and count where it finds them clearly lower. A still lower one isn't ruled out. Much of the conduction-band bottom lies on La, whose 4f levels r²SCAN+rVV10 misplaces, so the defect's levels are less sure than usual."], "on_the_method": {"known_error": "This sort of defect wasn't checked systematically, but donors' levels deeper than 0.1 eV were 0.3 eV from measured ones on average, and anion vacancies' 0.5 eV."}}, "run_times": {"this_property": ["Our DFT code, r²SCAN single point, 2 runs (4 atoms): 5 s (64 k-points) and 9 s (256 k-points) on 4 vCPUs (AMD EPYC).", "Our DFT code, r²SCAN single point with band energies, 3 runs (4 atoms): from 6 s (108 k-points, bands at 4 k-points) to 13 s (196 k-points, bands at 98 k-points) on 4 vCPUs (AMD EPYC), summing to 27 s.", "Our DFT code, HSE06 single point (4 atoms, 108 k-points): 15 s on 16 vCPUs (AMD EPYC).", "Our DFT code, r²SCAN DFPT Γ-point phonons, permittivity and Born charges with their ground state (4 atoms, 196 k-points, further k-points of its own for the field's response): 38 s on 16 vCPUs (AMD EPYC).", "pydefect, finite-size charge corrections, 41 runs: 2 to 4 s each on 4 vCPUs, summing to 95 s.", "Its runs, timed or not, include those on the perfect crystal, and the semilocal search for the defect's structures."]}}